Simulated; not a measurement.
{"formula": "CeYCu2O2Te2", "space_group": "P4mm", "property": "effective masses", "method": {"name": "r²SCAN without spin–orbit coupling or phonons, as the bare bands' conductivity masses, averaged over each edge's carriers at 300 K", "program": "The DFT code and BoltzTraP2 26.3.1", "known_error": "We have no test on magnets or on bands as narrow as its holes', whose masses depend strongly on the functional, and whose real carriers often hop as small polarons."}, "notes": ["A carrier's mass is the harmonic mean over directions.", "The distance to the next band is the least at one k-point, among the states within 0.1 eV of the edge.", "The masses are averaged over magnetic domains.", "Spin–orbit coupling on its heavy atoms can change the masses markedly.", "The moments are held in their order, which a real crystal may have lost at 300 K. Another order, even of nearly the same energy, can halve or double a heavy mass.", "Values are capped at 50 mₑ. A heavier mass is only rough, and the interpolation's noise can make it far too light.", "The remaining notes are on the crystal's structure and ground state.", "r²SCAN leaves the 4f electron of trivalent Ce at the Fermi level, which can make an insulator a metal. A partly filled 4f shell has several states in r²SCAN, and a calculation can end in one that is up to 0.1 eV per atom above the lowest.", "Beside the open 4f shell of trivalent Ce, Eu or Yb, the gap in r²SCAN usually opens at the 4f levels, and was 4 to 8 times too narrow in our tests on five oxides.", "r²SCAN can choose the wrong magnetic order, or give one to a crystal that really has none."], "caution": "Some of these results are doubtful; see the notes after them.", "structure": {"cell": {"a": 4.062, "c": 9.373}, "sites": [["Ce", "1a", 0, 0, 0], ["Y", "1b", 0.5, 0.5, 0.2384], ["Cu", "2c", 0.5, 0, 0.6213], ["O", "2c", 0.5, 0, 0.1294], ["Te", "1a", 0, 0, 0.4399], ["Te", "1b", 0.5, 0.5, 0.8013]], "relaxed_in": "r²SCAN", "starting_structure": "a calculated one from the Open Quantum Materials Database"}, "values": {"electron_mass_mₑ": 1.4, "electron_masses_by_direction_mₑ": {"in the ab plane": 0.92, "along c": "over 50"}, "electron_density_of_states_mass_mₑ": 2.1, "effective_density_of_conduction_states_at_300_K_per_cm3": 7.8e+19, "distance_to_the_next_conduction_band_of_its_spin_eV": 0.14, "hole_mass_mₑ": 45, "hole_masses_by_direction_mₑ": {"in the ab plane": 31, "along c": "over 50"}, "hole_density_of_states_mass_mₑ": 15, "effective_density_of_valence_states_at_300_K_per_cm3": 1.5e+21, "distance_to_the_next_valence_band_of_its_spin_eV": 0.49}, "ground_state": {"method": "r²SCAN", "program": "dft", "energy_above_hull_meV_per_atom": 37, "magnetic_order": "antiferromagnetic", "kind_of_order_is_decided_in_this_method": false}, "notes_on_the_results": {"notes": ["Electrons: 0.92 mₑ in the ab plane and 650 along c, with a harmonic mean of 1.38. Their density-of-states mass, with all bands and valleys, is 2.13 mₑ. At the edge's own wavevector, the next band of its spin lies 0.25 eV higher. Among the states within 0.1 eV of the edge, that vertical distance falls to about 0.14 eV.", "Holes: 30.7 mₑ in the ab plane and 660 along c, with a harmonic mean of 45.0. Their density-of-states mass, with all bands and valleys, is 15.0 mₑ. At the edge's own wavevector, the next band of its spin lies 0.50 eV lower. Among the states within 0.1 eV of the edge, that vertical distance falls to about 0.49 eV.", "HSE06 puts a band edge in another valley, so the masses may differ from these.", "The gap of these bands, 0.67 eV, is well under HSE06's, 2.01, so their edges may be other states than the real ones, or have other shapes.", "The conduction band may be cerium's 4f, which r²SCAN misplaces.", "The magnetic cell is twice as large as the crystal's primitive cell. That folds the bands, so the next band can be the same one, brought from another wavevector.", "The remaining notes are on the crystal's structure and ground state.", "The magnetic order is undecided, since the states that were compared may fill their orbitals differently."]}, "run_times": {"this_property": ["r²SCAN single point with band energies, 5 runs (16 atoms, 120 k-points, spin-polarised): from 38 s (bands at 36 k-points) to 5.5 min (bands at 320 k-points) on 16 vCPUs, summing to 15 min.", "BoltzTraP2, band interpolation and Boltzmann transport (16 atoms, 12 bands, 226 irreducible k-points): 5 s on 4 vCPUs (AMD EPYC).", "Together these used 4.0 vCPU-hours."]}}